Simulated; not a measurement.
{"material": "amorphous SiO₂/largely crystalline HfO₂ with an oxide layer of 75% Li and 25% Eu", "family": "dipole layers between amorphous silica and largely crystalline hafnia", "design": {"dopant": "Li", "codopant": "Eu", "share": 25}, "added_cations_1e14_per_cm2": {"Eu": 1.81, "Li": 5.44}, "method": "Learned potentials made this structure. NEP89 quenched the two films, and PET-MAD relaxed them, and then, with every mass set to 25 u, melted the middle of the stack at 5000 K, held it at 3200 K for 4.5 ps, cooled it to 1400 K in 9 ps and then to 100 K, and relaxed it. r²SCAN in VASP at 420 eV (PAW, Γ point, dipole correction) then relaxed it for up to 12 steps, towards 0.12 eV/Å. Atoms tagged 0 stayed where the potentials put them, and those tagged 2 moved as one body. A threshold shift is the vacuum step of a blank, which is the same stack with a layer of HfO₂, less this stack's. The learned potential is poor for open 4f shells, so it melted Y in place of Eu, and only the DFT relaxation tells the two apart. There Eu is trivalent, with its 4f electrons held in the core, so their levels are left out of the gap. Our DFT code has no PAW file of Eu, Gd or Yb with 4f in the core, so VASP calculated these cells. The undoped ones are our DFT code's.", "check_against_measurements": "This method missed its check: for six elements, differences between mean shifts were 0.32 V off, where 0.25 was allowed and predicting no change gives 0.44. That supports a large change's direction, and not its size. The other quantities are unchecked. No measured shift was compared for Eu. No measured shift was compared for Li.", "limits": "There is no silicon channel, gate metal or fixed charge, and the layer was put at the interface by hand. The potentials have no explicit long-range electrostatics. PET-MAD's energies favour large dipoles more than r²SCAN's do, so it probably exaggerates differences between layers. The slab's free faces can set its gap. The melt's height is fixed by an assumed volume for each oxide, which the added thickness mostly repeats.", "note": "This is one small glass. Its step scatters from glass to glass by 0.6 to 1.2 V, depending on the layer, so only the mean of many is a prediction. A state's shares are of its weight inside VASP's PAW spheres, and another division would give other shares.", "zero_of_the_shifts": "The blank only adds HfO₂ to HfO₂, which should shift nothing, yet its vacuum step lies 0.26 ± 0.05 V from that of the stack with no layer, for an unknown cause. So the zero of these shifts is unsure by about that much, and those from the blank were mostly more negative than the measured ones.", "threshold_shift_of_all_cells_V": {"mean": -0.708, "standard_error": 0.075, "cells": 128, "mean_from_the_stack_with_no_layer": -0.443}, "r2SCAN": {"vacuum_step_hafnia_less_silica_eV": -0.855, "slab_gap_eV": 3.38, "highest_filled_state_shares": {"O": 0.98, "Si": 0.01, "Hf": 0.0, "Eu": 0.0, "Li": 0.01}, "lowest_empty_state_shares": {"O": 0.54, "Si": 0.36, "Hf": 0.09, "Eu": 0.0, "Li": 0.0}, "threshold_shift_V": -0.97, "largest_force_left_eV_per_angstrom": 0.256, "dopants": {"Eu": {"effective_coordination_number": 5.6, "oxygen_bond_angstrom": 2.315, "share_of_its_oxygens_on_Si": 0.31, "share_of_its_oxygens_on_Hf": 0.92}, "Li": {"effective_coordination_number": 2.66, "oxygen_bond_angstrom": 1.914, "share_of_its_oxygens_on_Si": 0.41, "share_of_its_oxygens_on_Hf": 0.82}}, "Si_O_Si_bridges": 39, "oxygens_on_one_Si": 17, "O_O_bonds": 0}, "structure_from_the_learned_potentials": {"cell_angstrom": [10.5, 10.5, 28.0], "elements": "O Si O O O O O O Si Si O O O Si O O O Si O O Si O O O Si Si O Si Si Si Si O O O O O O Si Si O Si O Si O O O O O Si Si O O O Si O O O Si O O Si O Si O O Si Si O O O O O Hf O O O Hf O O O O O O O O O Hf O Hf O O O O O O O Hf O O O O O Hf O Hf O O O Hf O Hf Hf Hf O O O Hf O Hf Hf O O O Hf Hf O Hf O Hf O O Hf O O O Hf O Hf Hf Hf O Hf O O Eu O Li Li O O Li O Li Eu Li O Li O", "tags": "11000011000111110101000110110001100010001001010111000100100101010110100021211122221122221212212211122111121222221212111121122122212211111212211111111111111111", "positions_angstrom": [[0.487, 2.295, 10.493], [0.454, 1.529, 9.166], [7.84, 9.416, 5.82], [8.157, 5.403, 7.609], [1.144, 0.239, 6.066], [3.814, 4.537, 5.807], [6.616, 8.719, 10.43], [6.931, 0.806, 9.785], [5.002, 1.686, 6.342], [2.759, 5.348, 6.77], [5.724, 2.92, 5.596], [6.616, 9.723, 15.321], [4.464, 10.311, 10.045], [5.932, 8.42, 14.578], [7.07, 6.481, 11.887], [5.816, 8.627, 12.982], [7.448, 3.324, 9.118], [10.176, 5.251, 11.433], [1.737, 1.59, 8.189], [4.461, 8.063, 15.166], [8.158, 5.497, 5.982], [0.932, 2.723, 5.868], [3.029, 6.828, 6.188], [9.386, 4.988, 9.971], [9.784, 8.38, 11.95], [9.995, 9.21, 8.872], [9.966, 8.726, 10.376], [9.36, 1.72, 15.57], [6.322, 9.556, 6.386], [4.019, 7.942, 6.804], [8.679, 4.283, 8.659], [4.869, 5.318, 10.213], [10.016, 6.77, 12.055], [1.177, 5.092, 6.669], [6.14, 9.698, 8.004], [0.122, 8.522, 5.824], [10.009, 3.032, 16.339], [4.744, 5.787, 8.666], [5.435, 4.437, 6.051], [9.903, 0.354, 8.922], [4.546, 3.924, 11.027], [5.652, 0.36, 5.726], [0.051, 3.935, 6.446], [3.144, 3.327, 11.561], [9.838, 3.474, 7.841], [5.136, 2.678, 10.207], [8.956, 8.503, 7.86], [9.29, 0.569, 16.77], [0.852, 0.055, 13.713], [6.3, 2.163, 9.212], [4.578, 7.365, 8.24], [5.369, 8.294, 5.972], [9.338, 4.465, 5.492], [6.909, 8.036, 11.882], [8.583, 6.984, 5.581], [2.973, 9.179, 6.713], [10.17, 1.003, 14.359], [1.333, 9.26, 6.67], [5.412, 1.902, 7.887], [6.244, 4.235, 14.679], [9.041, 8.372, 6.238], [7.022, 7.25, 14.966], [1.845, 1.586, 6.569], [8.313, 8.754, 12.447], [5.596, 4.886, 7.613], [4.857, 4.069, 13.852], [5.927, 9.952, 9.618], [3.397, 1.702, 6.159], [0.306, 9.226, 12.893], [3.217, 5.222, 8.352], [0.969, 8.95, 8.227], [6.674, 5.241, 5.352], [6.335, 7.841, 22.222], [1.623, 1.06, 12.713], [10.291, 6.102, 22.595], [8.955, 6.182, 19.043], [7.837, 9.442, 17.123], [3.878, 5.346, 13.97], [2.233, 9.598, 22.642], [5.038, 9.59, 22.591], [2.552, 4.343, 20.818], [10.332, 4.354, 20.632], [1.58, 1.355, 17.195], [9.247, 2.512, 18.938], [2.234, 6.092, 22.636], [7.807, 0.844, 20.831], [6.333, 0.841, 22.218], [7.479, 9.594, 22.648], [1.248, 3.072, 12.348], [10.338, 0.845, 20.635], [7.892, 2.075, 15.106], [10.284, 2.605, 22.586], [2.557, 0.843, 20.827], [1.043, 9.571, 18.257], [5.088, 7.835, 20.633], [7.81, 7.848, 20.837], [2.433, 9.883, 16.806], [2.574, 4.516, 16.431], [6.575, 0.571, 17.53], [5.081, 4.34, 20.625], [2.227, 2.597, 22.637], [3.965, 9.663, 18.827], [4.89, 1.145, 18.493], [8.918, 9.8, 18.945], [2.9, 2.611, 16.025], [10.34, 7.859, 20.642], [3.648, 2.685, 19.014], [7.804, 4.349, 20.825], [3.672, 6.092, 21.108], [7.475, 2.594, 22.637], [8.922, 6.098, 21.121], [1.084, 4.346, 22.215], [3.33, 6.397, 15.66], [5.087, 0.837, 20.63], [0.389, 5.35, 17.553], [5.037, 6.086, 22.587], [4.578, 7.735, 18.343], [7.159, 4.684, 17.787], [9.19, 4.391, 18.084], [6.942, 5.526, 15.944], [5.032, 2.593, 22.584], [1.716, 9.971, 14.979], [5.039, 5.931, 16.808], [1.09, 7.848, 22.225], [1.084, 0.847, 22.22], [4.045, 5.983, 19.074], [3.673, 9.594, 21.114], [7.48, 6.091, 22.646], [8.917, 2.598, 21.112], [3.964, 0.653, 16.516], [10.289, 9.606, 22.606], [3.668, 2.594, 21.107], [6.214, 2.59, 19.07], [8.966, 5.373, 15.808], [6.477, 8.13, 17.903], [0.526, 4.779, 15.591], [1.497, 3.334, 14.408], [6.33, 4.342, 22.213], [10.459, 0.759, 18.446], [8.926, 9.598, 21.126], [2.558, 7.846, 20.83], [5.144, 4.164, 18.473], [4.222, 2.634, 14.347], [1.45, 6.366, 14.809], [5.958, 1.41, 15.462], [9.278, 8.137, 16.734], [2.145, 6.022, 12.911], [3.752, 1.209, 10.847], [2.8, 7.798, 17.181], [5.489, 4.011, 12.352], [7.298, 4.826, 12.405], [9.794, 4.058, 12.488], [7.61, 1.488, 18.816], [0.132, 7.504, 18.295], [7.469, 7.23, 19.083], [1.286, 5.033, 11.468], [9.028, 7.289, 15.082], [4.832, 2.916, 16.848]]}, "structure_after_r2SCAN": {"cell_angstrom": [10.5, 10.5, 28.0], "elements": "O Si O O O O O O Si Si O O O Si O O O Si O O Si O O O Si Si O Si Si Si Si O O O O O O Si Si O Si O Si O O O O O Si Si O O O Si O O O Si O O Si O Si O O Si Si O O O O O Hf O O O Hf O O O O O O O O O Hf O Hf O O O O O O O Hf O O O O O Hf O Hf O O O Hf O Hf Hf Hf O O O Hf O Hf Hf O O O Hf Hf O Hf O Hf O O Hf O O O Hf O Hf Hf Hf O Hf O O Eu O Li Li O O Li O Li Eu Li O Li O", "tags": "11000011000111110101000110110001100010001001010111000100100101010110100021211122221122221212212211122111121222221212111121122122212211111212211111111111111111", "positions_angstrom": [[0.416, 2.348, 10.46], [0.437, 1.547, 9.15], [7.84, 9.416, 5.82], [8.157, 5.403, 7.609], [1.144, 0.239, 6.066], [3.814, 4.537, 5.807], [6.777, 8.674, 10.347], [6.958, 0.793, 9.772], [5.002, 1.686, 6.342], [2.759, 5.348, 6.77], [5.724, 2.92, 5.596], [6.528, 9.958, 14.972], [4.538, 10.228, 10.145], [5.851, 8.589, 14.378], [7.223, 6.413, 11.831], [5.778, 8.55, 12.766], [7.448, 3.324, 9.118], [10.18, 5.302, 11.388], [1.737, 1.59, 8.189], [4.394, 8.282, 15.018], [8.158, 5.497, 5.982], [0.932, 2.723, 5.868], [3.029, 6.828, 6.188], [9.37, 5.015, 9.956], [9.824, 8.414, 11.924], [9.995, 9.21, 8.872], [9.923, 8.707, 10.348], [9.372, 1.896, 15.155], [6.322, 9.556, 6.386], [4.019, 7.942, 6.804], [8.679, 4.283, 8.659], [4.889, 5.338, 10.194], [10.146, 6.823, 12.021], [1.177, 5.092, 6.669], [6.14, 9.698, 8.004], [0.122, 8.522, 5.824], [9.926, 3.208, 15.99], [4.744, 5.787, 8.666], [5.435, 4.437, 6.051], [9.903, 0.354, 8.922], [4.561, 3.92, 10.962], [5.652, 0.36, 5.726], [0.051, 3.935, 6.446], [3.141, 3.404, 11.5], [9.838, 3.474, 7.841], [5.15, 2.661, 10.191], [8.956, 8.503, 7.86], [9.247, 0.74, 16.344], [0.988, 0.172, 13.489], [6.306, 2.146, 9.21], [4.578, 7.365, 8.24], [5.369, 8.294, 5.972], [9.338, 4.465, 5.492], [6.984, 7.963, 11.804], [8.583, 6.984, 5.581], [2.973, 9.179, 6.713], [10.344, 1.251, 13.994], [1.333, 9.26, 6.67], [5.412, 1.902, 7.887], [6.212, 4.376, 14.542], [9.041, 8.372, 6.238], [6.973, 7.492, 14.856], [1.845, 1.586, 6.569], [8.35, 8.695, 12.488], [5.596, 4.886, 7.613], [4.82, 4.273, 13.697], [5.986, 9.915, 9.634], [3.397, 1.702, 6.159], [0.358, 9.357, 12.733], [3.217, 5.222, 8.352], [0.969, 8.95, 8.227], [6.674, 5.241, 5.352], [6.183, 8.066, 21.852], [1.864, 1.084, 12.466], [10.14, 6.328, 22.225], [8.882, 6.393, 18.688], [7.759, 9.682, 16.732], [3.898, 5.591, 13.748], [2.082, 9.824, 22.272], [4.886, 9.816, 22.221], [2.4, 4.569, 20.448], [10.181, 4.58, 20.262], [1.482, 1.571, 16.925], [9.132, 2.715, 18.584], [2.082, 6.318, 22.266], [7.656, 1.07, 20.461], [6.182, 1.067, 21.848], [7.328, 9.82, 22.278], [1.275, 3.12, 12.245], [10.187, 1.071, 20.265], [7.951, 2.205, 14.532], [10.132, 2.831, 22.216], [2.406, 1.069, 20.457], [0.95, 9.827, 18.009], [4.937, 8.061, 20.263], [7.659, 8.074, 20.467], [2.41, 10.112, 16.65], [2.551, 4.754, 16.185], [6.536, 0.832, 17.175], [4.929, 4.566, 20.255], [2.076, 2.823, 22.267], [3.851, 9.885, 18.445], [4.857, 1.396, 18.16], [8.764, 10.061, 18.576], [2.863, 2.821, 15.873], [10.189, 8.085, 20.272], [3.544, 2.898, 18.639], [7.653, 4.575, 20.455], [3.52, 6.318, 20.738], [7.323, 2.82, 22.267], [8.771, 6.324, 20.751], [0.932, 4.572, 21.845], [3.231, 6.587, 15.428], [4.935, 1.062, 20.26], [0.348, 5.475, 17.237], [4.885, 6.312, 22.217], [4.522, 7.942, 18.019], [7.096, 4.861, 17.516], [9.135, 4.601, 17.789], [6.903, 5.735, 15.726], [4.881, 2.819, 22.214], [1.757, 10.105, 14.795], [4.999, 6.151, 16.547], [0.938, 8.074, 21.855], [0.933, 1.073, 21.85], [3.934, 6.204, 18.733], [3.522, 9.819, 20.744], [7.328, 6.317, 22.276], [8.766, 2.824, 20.742], [3.887, 0.929, 16.258], [10.138, 9.832, 22.236], [3.516, 2.82, 20.737], [6.134, 2.817, 18.809], [8.908, 5.565, 15.565], [6.391, 8.425, 17.584], [0.457, 4.934, 15.296], [1.515, 3.454, 14.251], [6.178, 4.568, 21.843], [10.328, 0.979, 18.083], [8.775, 9.824, 20.756], [2.407, 8.072, 20.46], [5.09, 4.403, 18.163], [4.115, 2.875, 14.169], [1.404, 6.515, 14.527], [5.964, 1.694, 15.101], [9.208, 8.369, 16.428], [2.146, 6.155, 12.647], [3.582, 0.893, 11.175], [2.665, 7.978, 16.932], [5.529, 4.059, 12.257], [7.428, 4.722, 12.436], [9.819, 4.171, 12.515], [7.524, 1.679, 18.504], [0.16, 7.697, 17.952], [7.561, 7.638, 18.666], [1.28, 5.025, 11.317], [8.939, 7.505, 14.776], [4.832, 3.152, 16.585]]}, "run_times": ["melt and quench of 2 cells with the learned potential PET-MAD, 64 runs (158 atoms): 2,385 to 8,023 s each on 4 vCPUs (AMD EPYC, Intel Xeon).", "r²SCAN relaxation in VASP, 128 runs (158 atoms): 841 to 3,343 s each on 16 vCPUs (AMD EPYC, Intel Xeon).", "HSE06 single point in VASP, 4 runs (158 atoms): 1,158 to 1,667 s each on 16 vCPUs (AMD EPYC, Intel Xeon)."]}